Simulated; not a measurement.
{"formula": "ZnBe3Te4", "space_group": "P-43m", "property": "point defect", "of": {"defect": "interstitial H"}, "method": {"name": "DD-RSH-CAM supercell at one k-point, with the atoms held where r²SCAN left them after a search in PBEsol, and corrected for its size", "program": "VASP 6.6.1, with our DFT code for the band gap and the permittivities, and pydefect 0.10.1 for the correction", "known_error": "Hydrogen's levels were 0.13 eV from measured ones on average in eight semiconductors."}, "notes": ["Charges from +1 to −1 were calculated, in a supercell of 48 atoms whose images lie 10.0 Å apart. There, at one mean-value k-point, away from Γ, VASP relaxed ten defect structures with PBEsol, and then, with r²SCAN, the best at each charge that the defect held. A relaxation stops, often at its first step in the second functional, once it is predicted to gain under 4 meV more in the first or 8 meV in the second, and that gain is counted. One that runs out of steps may have up to 50 meV left. The size correction (after Kumagai and Oba) uses a static permittivity of 8.8.", "VASP then ran DD-RSH-CAM on four of the defect's structures and on the perfect cell, with the atoms held. Those are the states that were stable in r²SCAN or might become so, and the hybrid hasn't tested any other charge. The valence-band top is the perfect cell's highest level, moved by r²SCAN's step from its k-point to the true top, and the gap of 3.0 eV is DD-RSH-CAM's by our DFT code. These values leave out spin–orbit coupling, which narrows the ground state's gap by 0.28 eV. DD-RSH-CAM's share of exact exchange falls from 100% at short range to 14% at long range, which is the inverse of the crystal's electronic permittivity, and is half way between at 0.4 Å.", "Only its likeliest places were calculated, so a lower one may have been missed. Only the nearest neighbours are listed, so longer bonds may be left out.", "The remaining notes are on the crystal's structure and ground state.", "The gap in r²SCAN is typically 20 to 30% too narrow, by our tests.", "With spin–orbit coupling a gap in r²SCAN is usually too narrow, so it needn't be nearer the real one than the gap without."], "structure": {"cell": {"a": 5.777}, "sites": [["Zn", "1a", 0, 0, 0], ["Be", "3c", 0, 0.5, 0.5], ["Te", "4e", 0.2595, 0.2595, 0.2595]], "relaxed_in": "r²SCAN", "starting_structure": "a calculated one, made by putting other elements into a structure from the Materials Project or the Crystallography Open Database and relaxing it with the learned potential PET-OMat"}, "values": {"host_band_gap_eV": 3.01, "stable_charges": [1, -1], "transition_levels": [{"charges": "+1/-1", "above_valence_band_eV": 0.9, "below_conduction_band_eV": 2.11}]}, "ground_state": {"method": "r²SCAN", "program": "our DFT code", "energy_above_hull_meV_per_atom": 17, "magnetic_order": "none"}, "notes_on_the_results": {"notes": ["As the Fermi level rises through the gap, the defect's charge goes from +1 to −1. (+1/−1) lies 0.90 eV above the valence-band top and 2.11 eV below the conduction-band bottom. It takes more than one electron at once (negative U), and there the charge 0 lies 0.66 eV higher.", "Counting from the valence-band top, the study from r²SCAN's energies, in HSE06's gap of 2.7 eV, has (+1/−1) at 0.75 eV. That puts (+1/−1) 1.96 eV below HSE06's conduction-band bottom.", "At a charge of +1, it has 1 Te at 1.71 Å and 1 Zn at 1.84 Å. At a charge of −1, it has 2 Be at 1.43 Å, and 2 Be atoms have moved 1.0 Å towards it."]}, "run_times": {"this_property": ["Our DFT code, r²SCAN DFPT permittivity and Born charges with their ground state (8 atoms, 5×5×5 k-mesh, further k-points of its own for the field's response): 22 s on 4 vCPUs (AMD EPYC).", "Our DFT code, RPA@r²SCAN dielectric matrix at one q-point with its ground state (8 atoms, 4 k-points, 804 empty bands, 150 eV screening cutoff): 13 s on 16 vCPUs (AMD EPYC).", "Our DFT code, DD-RSH-CAM single point (8 atoms, 54 k-points): 21 s on 16 vCPUs (AMD EPYC).", "Our DFT code, r²SCAN single point (8 atoms, 54 k-points): 6 s on 4 vCPUs (AMD EPYC).", "Our DFT code, HSE06 single point (8 atoms, 54 k-points): 15 s on 16 vCPUs (AMD EPYC).", "Our DFT code, r²SCAN single point with band energies (8 atoms, 5×5×5 k-mesh, bands at 4 k-points): 8 s on 4 vCPUs (AMD EPYC).", "Our DFT code, r²SCAN DFPT Γ-point phonons, permittivity and Born charges with their ground state (8 atoms, 5×5×5 k-mesh, further k-points of its own for the field's response): 18 s on 16 vCPUs (AMD EPYC).", "pydefect, finite-size charge corrections, 21 runs: 2 to 3 s each on 4 vCPUs (AMD EPYC), summing to 47 s.", "Its runs, timed or not, include those on the perfect crystal, and the semilocal search for the defect's structures."]}}